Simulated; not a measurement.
{"film": "NiAl", "face": "NiAl(110)", "precursor": "Ni(dmap)2", "co_reactants": ["Al(CH3)3"], "abbreviations": {"Hdmap": "1-dimethylamino-2-propanol, C5H13NO", "dmap": "1-dimethylamino-2-propoxide, C5H12NO"}, "about": "A calculated cycle of thermal atomic layer deposition (ALD), in growth on one face of the film itself, so it says nothing of nucleation on another material. Its values are calculated, and use a measurement only where they say so. The precursor and the process may never have been tried, and volatility wasn't calculated. * marks an adsorbed species, (g) a gas and (s) a solid. Formulas show which atoms are joined, and no multiple bonds.", "caveat": "In rev-vdW-DF2's tests of this slab with Cl, CO and an adatom, a finer k-mesh than the energies' moved an energy of adsorption by up to 0.02 eV (1.2%), a wider cell (where the site was the same) by 0.01 eV (1.1%), and more held layers by 0.04 eV (2.9%), where the percentages are of those energies' mean size.", "series": ["Thermal ALD on NiAl(110) with Al(CH3)3, in which the metal's precursor changes", "Thermal ALD on NiAl(110) from Ni(dmap)2, in which the co-reactant changes", "Thermal ALD from Ni(dmap)2 and Al(CH3)3, in which the film or its face changes"], "conditions": "Ni(dmap)2 at 10 Pa for 2 s, then Al(CH3)3 at 100 Pa for 10 s, each followed by 5 s in vacuum. Single Al(CH3)3 units are in equilibrium with larger molecules, which are taken to land as such units with no barrier.", "method": {"slab": "The slab was cut from the crystal at rev-vdW-DF2's lattice (a = 2.881 Å), and is 6.2 Å thick, with its lowest 50% of atoms held and Al and Ni outermost. In rev-vdW-DF2 it had the lowest surface energy of 8 endings of 5 low-index faces that aren't polar, each in its smallest cell, at chemical potentials midway between those of the film's equilibria with its two neighbouring solids.", "dft": "Plane-wave PAW DFT in our DFT code. Each adsorbed fragment and each step was calculated alone on a slab about 11 to 14 Å wide. Learned potentials proposed poses and paths, and rev-vdW-DF2 gave the structures and the adsorbates' harmonic vibrations. r²SCAN+rVV10, optB88-vdW and RPBE are single points on those. optB88-vdW is close kin to rev-vdW-DF2, so their agreement shows little. RPBE has no dispersion, and can leave a molecule unbound on those structures, which acts as a false barrier to its landing, so its kinetics means little for bulky precursors.", "network": "The steps were listed by rule: the loss of each ligand, the scissions of small fragments, chosen transfers of H and of ligands, and the ways to volatile products. A step outside that list may be faster. A metal complex or silane that any of our cycles doses is taken only in the pose in which it lands, even where a step makes it on the face. Some have a form that is lower by 0.2 to about 2 eV, so such a step can be far too slow. A larger ligand breaks down only by the one or two routes that a rough search with the learned potential PET-MAD found easiest, and takes H in one order. That choice matters: for one Ru precursor, adding other cycles' carbon fragments cut the growth 7 to 600 times, and the precursor's own deposition thousands of times. The co-reactant by itself runs on all this cycle's steps, which depend on the precursor's ligands, so its own deposit, and whether growth counts as self-limited, can differ greatly between cycles on one face.", "rates": "Harmonic transition-state theory, on the adsorbates' own modes less a saddle's lowest, with those under 50 cm⁻¹ raised to that, and ideal gases with their full entropy. There's no tunnelling, and equivalent paths count once. Diffusion and a molecule's landing in its adsorbed state are assumed to have no barrier. An atom joins or leaves a solid, with no barrier, as a bare adatom. On a flat face a lone one usually lies well above the solid, so the last ligand may leave more easily at a real step or island. A metal atom can also do so with one of the face's O, as at a kink, and in a further run with one halogen. Either can give etching, which may or may not be real. Where DFT's layers of a compound film's own elements, or of Al or Zn, gather into islands, atoms also pass straight between those and the solids, which can speed etching as well as growth, though a step's values are a lone adatom's. Other atoms first have to leave theirs.", "simulation": "Our own mean-field rate equations, with 15 sites a nm² and nothing fitted to measurements, ran from the clean face for up to 100 cycles. Residues can go on building up for thousands, so even a growth that isn't marked as still changing may later fall, or stop. By-products never return, one with a metal, Si or B but no C or H leaves no faster than its vapour pressure in that functional allows (where it isn't also a reactant, and the calculated solids and 100 Pa of O2 can make it up; RPBE's is often many powers of ten above the others', and can give false etching), and the face keeps its structure. In a cycle, residues stay on top and block the face, and a solid that their chemical potentials favour is only noted. The precursor was also run by itself, on the steps that all its cycles on this face share, and once more with its metal's carbides, nitrides, oxides and phosphides free to grow and one atomic layer of the film within reach. Any carbon of its own can also become graphite, with no barrier, in a third such run, and in no other. In those three its own O, and its N except on a nitride, are crowded as its other fragments are. No other solid has a surface of its own, so the model can miss the growth of an oxide that ends a real window. The cycles ended sooner only where they repeated exactly, or were very slow to integrate. Any others are marked as still changing if their deposit varied by over 5% plus 0.005 atoms a nm² in the last 30, unless they swing. A swing's mean can depend on the time steps. The metal and each calculated compound of the film's two elements can grow, with no barrier to nucleation or to mixing, though a bare metal atom reaches a compound only through its pure solid, and one atomic layer of the earlier film can react in each cycle, or in the whole of a reactant's run by itself. Many windows rest on that depth. Bare foreign adatoms that are under 1e-20 a site name no solid, unless the face also holds islands of them, or bare carbon chains.", "crowding": "A fragment's binding weakens as in DFT's layers of it, or of one with the same two or more atoms other than H, and steeply beyond the densest, which a small cell can make too sharp for a large ligand. Any other, and NH3, is raised by the layer's spreading pressure times its van der Waals footprint, and if it's volatile by at most its binding. Any attraction in DFT's layers is left out, unless single atoms gather into islands. A gas with a calculated vapour pressure counts as volatile above 1e-4 Pa, a sharp switch that can itself start or stop the growth. Only this cycle's own layers lend their curves, so another cycle on this face may crowd the same fragment differently. A molecule that may lie on top of the layer takes almost no room, so one that evaporates slowly can pile up past a layer. A metal complex's saddle is raised as its reactants are, and any other by the mean of its two sides. There are no hydrogen bonds between unlike species, so NH3 and H2O are hindered too much. In 5678 of our rev-vdW-DF2 calculations of a fragment or a saddle in a layer of another, made after this rule was chosen, the mean rise was 0.52 eV, and 0.80 eV by this rule, whose mean error was 0.50 eV (77% of the rises' mean size). 40% of those layers were of O, CO, Cl or F, and 75% on pure metals. A full layer can jam, since a step's products need their whole size in it, which can give a false lack of growth. Growth can be very sensitive to those sizes: making one residue 7% smaller cut one cycle's a hundredfold, and giving fragments that differ only in H their own sizes, in place of one, moved some onsets by over 200 K, in several functionals alike. The model also assumes that H crowds only H, that bare metal atoms crowd only each other, that a co-reactant's own O, N, halogen, Si, B, Al or Zn species crowd only each other (but for O beside a halide or oxide precursor), and that all the rest crowd each other. In DFT's layers those groups do crowd each other. The assumption stands in for a real layer's defects and for reactions on top of it, so the groups' amounts can add up to more than a real face holds. One further run has a single group. Where a layer was calculated in two cells, and its lone fragment binds more strongly in the wider one than in the narrower, that gain is left out, as is any smaller repulsion."}, "checks_against_measurements": ["This model missed our pass mark against published processes (70% of each outcome right, and temperatures within 50 K, better than guessing their median and 75% in order). So did an earlier version, whose cases guided its changes. It ran at its own doses, on flat faces, and is fitted to no case, but wasn't built blind to any. Growth counted, self-limited or not, at any temperature that the paper tried, unless one foreign solid stayed favoured. The figures are rev-vdW-DF2's. Its new cases are too few for a pass. Of 6 processes that grew the metal, it grew it in 3, but all of those are just old cases with one more dose. In 6 that grew an oxide or a nitride, it grew no metal, but nothing else either. For 7 precursors, its temperatures of decomposition were a mean 219 K from the published ones (42% of the absolute temperature; +162 K with its sign), or 120 K (23%; +40 K) if their carbon can become graphite, against 85 K for guessing their median. Many of the published ones are only upper bounds, and one is disputed. On the old cases, which are no test of the changes, it grew the metal in 19 of the 24 that did (RPBE in 4, and rev-vdW-DF2 in 2 if every adsorbate crowds every other), and wrongly in 3 of the 11 that didn't. It was off by 78 K (16%; +58 K) in 18 lowest reported temperatures of growth, against 47 K for guessing, and by 267 K (50%; +255 K) in 8 of decomposition, or 126 K (24%; +37 K) with graphite, against 86 K. Temperatures outside 50 to 650 °C count as those ends, and without graphite 9 of the 15 precursors didn't decompose below 650 °C. Most of the processes that grew the metal burn the ligands of Ru, Rh or Ir, and none confirms the model's growth from a chloride, or of a silicide or an aluminide.", "Against the tabulated enthalpies of 26 whole reactions of 12 precursors (halides, carbonyls and RuO₄), for each molecule of precursor, the mean absolute error was 1.57 eV (47% of the mean size) in rev-vdW-DF2, 1.59 (47%) in r²SCAN+rVV10, 1.94 (57%) in optB88-vdW and 1.76 (52%) in RPBE. Every one was too far uphill in every method, so the methods' spread doesn't show this error. VASP repeated three of them in all but RPBE, and was a further 0.05 to 0.36 eV uphill (2% to 13% of the error). In rev-vdW-DF2, 93 differences between them of over 0.3 eV (5.1 on average) were 15% off, and 95% had the right sign. So rev-vdW-DF2 missed our pass mark (0.5 eV and 15%). For 3 that burn two precursors' ligands, the mean absolute error was 5.53 eV (8.9% of the mean size) in rev-vdW-DF2, 4.46 (7.1%) in r²SCAN+rVV10, 5.67 (9.1%) in optB88-vdW and 4.88 (7.8%) in RPBE. So rev-vdW-DF2 missed our pass mark (the same).", "Against 15 barriers of small molecules on Ru, Rh, Ir and NiAl, derived from measurements (three are those of functionals that match molecular beams, one of them RPBE), the mean absolute error was 0.41 eV (46% of the mean size) in rev-vdW-DF2, 0.50 (55%) in r²SCAN+rVV10, 0.35 (39%) in optB88-vdW and 0.16 (18%) in RPBE. On average rev-vdW-DF2 put the 7 from the gas 0.56 eV (77%) too low, the 5 splittings on the surface 0.29 eV (31%) too low and the 3 recombinations 0.28 eV (22%) too high. In rev-vdW-DF2, 29 differences between them of over 0.2 eV (0.87 on average) were 58% off, and 86% had the right sign. So rev-vdW-DF2 missed our pass mark (0.2 eV and 25%, with differences under 50% off and 85% right in sign). RPBE met it. Trends between faces are barely tested. No measured case had a halogen, a precursor or a large ligand, or was on Mo or a silicide.", "Against 9 binding energies of H, O and small molecules on Ru, Rh and Ir, derived from measurements, the mean absolute error was 0.33 eV (29% of the mean size) in rev-vdW-DF2, 0.49 (43%) in r²SCAN+rVV10, 0.33 (29%) in optB88-vdW and 0.29 (25%) in RPBE. In rev-vdW-DF2, all of them were too strong. RPBE's error is mostly that of NH₃ and two alkanes, which it binds too weakly or not at all. In rev-vdW-DF2, 7 differences between them of over 0.2 eV (0.61 on average) were 25% off, and 100% had the right sign. So rev-vdW-DF2 missed our pass mark (0.2 eV and 25%, with differences under 50% off and 85% right in sign). Trends between faces are barely tested. No measured case had a halogen, a precursor or a large ligand, or was on Mo or a compound."], "this_network": {"fragments": 79, "steps": {"with a saddle": 120, "with no saddle on their lowest proposed path": 2, "with an estimated top": 1, "dropped, since a fragment of theirs falls apart by itself": 1}, "layers": 20}, "how_steps_are_given": "Each functional's list is the reaction energy and the barrier (electronic, in eV), and log10 of the rate constant per second at 200, 300 and 400 °C. All are for the bare face, and count from reactants that lie apart, so crowding changes them. A rate is the constant times each reactant's coverage, and a landing's is for one site at its dose's pressure. The bonds and the prefactor are rev-vdW-DF2's, and the prefactor goes with the electronic barrier at 300 °C. The lists of fastest steps rank only scissions, chosen transfers and desorption, and not additions or most other reverse steps, which may be faster.", "cycle": {"simulation": "rev-vdW-DF2's at 150 °C", "outcome": "self-limited growth, off the film's composition, with solid C favoured", "its last cycle's balance for each Ni atom, to two figures, without traces but with side reactions, which an endless supply of gas can make huge": "Ni(dmap)2(g) + 1.8 Al(CH3)3(g) → Ni(s) + 1.8 Al(dmap)(CH3)2(g) + 0.16 Hdmap(g) + 0.28 CH3CCH(g) + 0.48 C2H2(g) + 1.6 H2(g)", "route": "One closed route along that cycle's net flows, for one unit of Ni. Others run beside it, so its net reaction needn't be the balance.", "net": {"reaction": "Ni(dmap)2(g) + 2 Al(CH3)3(g) → Ni(s) + 2 Al(dmap)(CH3)2(g) + C2H2(g) + 2 H2(g)", "electronic energy, and free energy at 200, 300 and 400 °C with each gas at 1 bar, in eV": {"rev-vdW-DF2": [-0.9, -2.22, -2.42, -2.63], "r²SCAN+rVV10": [-0.7, -2.02, -2.22, -2.43], "optB88-vdW": [-0.96, -2.27, -2.47, -2.68], "RPBE": [-0.64, -1.95, -2.16, -2.37]}, "agreement": "The functionals agree on the sign at 300 °C, where they differ by up to 0.31 eV, or 13% of its mean size.", "by_other_methods": {"about": "Enthalpy at 298 K, partly from measurement. The gases and the solid's free atoms are in each method, in Gaussians, with rev-vdW-DF2's vibrations. The atoms condense by their elements' measured enthalpies of sublimation (CRC Handbook, 2000), and a compound forms from its elements in rev-vdW-DF2. It has no spin–orbit coupling, whose lowering of a heavy atom would put deposition further downhill. No rate or simulation uses it. Against the tabulated enthalpies of 12 reductions of gaseous halides and oxides by H₂, the mean absolute error was 0.46 eV (20% of the mean size) in ωB97M-V, 0.55 (23%) in ωB97M(2) and 0.35 (15%) in CCSD(T). So ωB97M-V missed our pass mark (0.5 eV and 15%). On the 26 reactions by which the slabs' methods were checked, the mean absolute error was 0.72 eV (21% of the mean size) in ωB97M-V, 0.85 (25%) in ωB97M(2) and 0.32 (9.4%) in CCSD(T). On the 3 that burn ligands, the mean absolute error was 1.68 eV (2.7% of the mean size) in ωB97M-V, 1.68 (2.7%) in ωB97M(2) and 0.32 (2.1%) in CCSD(T) (on the 1 that gave a value). No scored case had Rh or Ir. The double hybrid ωB97M(2) can break down on Ni and Co complexes: it gives 4.0 eV for Ni(CO)4 → Ni + 4 CO, over twice CCSD(T)'s 1.9. No scored case had Co.", "enthalpy_at_25_°C_eV": {"CCSD(T)": -1.02, "ωB97M-V": -1.52, "ωB97M(2)": -0.61}}}, "doses": [{"dose": "Ni(dmap)2", "sum": "Ni(dmap)2(g) + 2 Al(CH3)* → Ni(s) + Al(dmap)(CH3)2(g) + Al(dmap)*", "steps": [{"step": "Ni(dmap)2(g) → Ni(dmap)2*", "rev-vdW-DF2": [-2.03, 0.0, 3.7, 3.7, 3.6], "r²SCAN+rVV10": [-2.5, 0.0, 3.7, 3.7, 3.6], "optB88-vdW": [-2.34, 0.0, 3.7, 3.7, 3.6], "RPBE": [-0.29, 0.0, 1.4, 1.1, 0.9]}, {"step": "Ni(dmap)2* → Ni(dmap)* + dmap*", "note": "Its top is the highest of several saddles.", "rev-vdW-DF2": [-1.38, 4.5, 5.8, 6.8], "r²SCAN+rVV10": [-0.97, 1.1, 0.6, 2.6, 4.0], "optB88-vdW": [-1.29, 0.79, 3.9, 5.3, 6.3], "RPBE": [-1.08, 0.78, 4.0, 5.4, 6.5], "bonds_at_the_saddle": "Ni–O 1.93 Å", "log10_prefactor": 12.3}, {"step": "Ni(dmap)* → Ni* + dmap*", "rev-vdW-DF2": [0.48, 0.83, 4.9, 6.4, 7.4], "r²SCAN+rVV10": [0.64, 0.94, 3.7, 5.4, 6.6], "optB88-vdW": [0.46, 0.81, 5.1, 6.5, 7.5], "RPBE": [0.75, 0.94, 3.7, 5.4, 6.6], "bonds_at_the_saddle": "Ni–N 2.71 Å", "log10_prefactor": 13.7}, {"step": "Al(CH3)* + dmap* → Al(dmap)(CH3)*", "times": "2", "note": "Its lowest proposed path had no saddle. Any further barrier is the height of a pose on that path over the lowest one.", "rev-vdW-DF2": [-0.76, 0.15, 11.4, 11.8, 12.0], "r²SCAN+rVV10": [-0.78, 0.24, 10.4, 10.9, 11.3], "optB88-vdW": [-0.8, 0.1, 11.9, 12.2, 12.4], "RPBE": [-0.86, 0.13, 11.6, 11.9, 12.1], "log10_prefactor": 13.0}, {"step": "Al(dmap)(CH3)* → Al(dmap)* + CH3*", "rev-vdW-DF2": [0.81, 1.16, 1.2, 3.3, 4.8], "r²SCAN+rVV10": [0.68, 1.21, 0.6, 2.8, 4.4], "optB88-vdW": [0.97, 1.18, 0.9, 3.1, 4.6], "RPBE": [0.63, 0.93, 3.6, 5.3, 6.5], "bonds_at_the_saddle": "Al–C 2.70 Å", "log10_prefactor": 13.5}, {"step": "Al(dmap)(CH3)* + CH3* → Al(dmap)(CH3)2*", "rev-vdW-DF2": [0.12, 0.53, 6.6, 7.7, 8.4], "r²SCAN+rVV10": [0.37, 4.4, 5.9, 6.9], "optB88-vdW": [-0.03, 0.42, 7.8, 8.6, 9.2], "RPBE": [0.14, 0.48, 7.2, 8.1, 8.8], "bonds_at_the_saddle": "Al–C 2.13 Å", "log10_prefactor": 12.3}, {"step": "Al(dmap)(CH3)2* → Al(dmap)(CH3)2(g)", "rev-vdW-DF2": [1.43, 1.43, 3.8, 6.3, 8.0], "r²SCAN+rVV10": [1.53, 1.53, 2.7, 5.4, 7.3], "optB88-vdW": [1.56, 1.56, 2.4, 5.1, 7.0], "RPBE": [-0.23, 0.0, 13.0, 13.1, 13.1], "log10_prefactor": 18.9}, {"step": "Ni* → Ni(s)", "reaction_energy_eV": {"rev-vdW-DF2": -0.96, "r²SCAN+rVV10": -1.2, "optB88-vdW": -0.92, "RPBE": -0.87}}]}, {"dose": "Al(CH3)3", "sum": "Al(dmap)* + 2 Al(CH3)3(g) → Al(dmap)(CH3)2(g) + 2 Al(CH3)* + C2H2(g) + 2 H2(g)", "steps": [{"step": "Al(CH3)3(g) → Al(CH3)3*", "times": "2", "rev-vdW-DF2": [-0.91, 0.0, 5.0, 4.9, 4.9], "r²SCAN+rVV10": [-1.08, 0.0, 5.0, 4.9, 4.9], "optB88-vdW": [-0.93, 0.0, 5.0, 4.9, 4.9], "RPBE": [0.05, 0.05, -0.9, -0.6, -0.3]}, {"step": "Al(CH3)3* → Al(CH3)2* + CH3*", "times": "2", "rev-vdW-DF2": [-0.11, 0.13, 11.9, 12.1, 12.2], "r²SCAN+rVV10": [-0.26, 0.06, 12.5, 12.6, 12.7], "optB88-vdW": [0.0, 0.21, 11.0, 11.4, 11.6], "RPBE": [-0.08, 0.19, 11.2, 11.6, 11.8], "bonds_at_the_saddle": "Al–C 2.90 Å", "log10_prefactor": 13.2}, {"step": "Al(CH3)2* → Al(CH3)* + CH3*", "times": "2", "rev-vdW-DF2": [0.25, 0.42, 7.2, 8.0, 8.5], "r²SCAN+rVV10": [0.08, 0.36, 7.8, 8.5, 8.9], "optB88-vdW": [0.37, 0.45, 6.8, 7.7, 8.2], "RPBE": [0.39, 0.56, 5.7, 6.7, 7.4], "bonds_at_the_saddle": "Al–C 3.01 Å", "log10_prefactor": 11.7}, {"step": "Al(dmap)* + CH3* → Al(dmap)(CH3)*", "rev-vdW-DF2": [-0.81, 0.34, 9.1, 9.7, 10.2], "r²SCAN+rVV10": [-0.68, 0.53, 7.0, 8.1, 8.8], "optB88-vdW": [-0.97, 0.21, 10.5, 10.9, 11.2], "RPBE": [-0.63, 0.31, 9.5, 10.1, 10.5], "bonds_at_the_saddle": "Al–C 2.70 Å", "log10_prefactor": 12.8}, {"step": "Al(dmap)(CH3)* + CH3* → Al(dmap)(CH3)2*", "values": "as above"}, {"step": "Al(dmap)(CH3)2* → Al(dmap)(CH3)2(g)", "values": "as above"}, {"step": "CH3* → CH2* + H*", "times": "2", "rev-vdW-DF2": [0.4, 0.87, 5.1, 6.5, 7.5], "r²SCAN+rVV10": [0.36, 0.89, 5.0, 6.4, 7.5], "optB88-vdW": [0.43, 0.92, 4.6, 6.1, 7.2], "RPBE": [0.53, 0.96, 4.2, 5.8, 6.9], "bonds_at_the_saddle": "C–H 1.88 Å", "log10_prefactor": 14.2}, {"step": "CH2* → CH* + H*", "times": "2", "rev-vdW-DF2": [-0.35, 0.29, 10.6, 11.1, 11.4], "r²SCAN+rVV10": [-0.42, 0.27, 10.8, 11.2, 11.5], "optB88-vdW": [-0.31, 0.34, 10.1, 10.6, 11.0], "RPBE": [-0.32, 0.3, 10.5, 11.0, 11.3], "bonds_at_the_saddle": "C–H 1.61 Å", "log10_prefactor": 13.6}, {"step": "2 CH* → C2H2*", "rev-vdW-DF2": [-0.52, 0.97, 2.6, 4.4, 5.7], "r²SCAN+rVV10": [-0.52, 1.05, 1.7, 3.7, 5.1], "optB88-vdW": [-0.5, 0.96, 2.7, 4.5, 5.8], "RPBE": [-0.55, 0.98, 2.5, 4.3, 5.6], "bonds_at_the_saddle": "C–C 2.20 Å", "log10_prefactor": 13.0}, {"step": "C2H2* → C2H2(g)", "rev-vdW-DF2": [2.15, 2.15, -5.3, -1.4, 1.3], "r²SCAN+rVV10": [2.46, 2.46, -8.5, -4.1, -1.0], "optB88-vdW": [2.06, 2.06, -4.3, -0.6, 2.0], "RPBE": [1.46, 1.46, 2.0, 4.6, 6.5], "log10_prefactor": 17.5}, {"step": "2 H* → H2*", "times": "2", "note": "Its top is the highest of several saddles.", "rev-vdW-DF2": [0.57, 0.78, 5.4, 6.9, 7.9], "r²SCAN+rVV10": [0.86, 0.87, 4.4, 6.1, 7.3], "optB88-vdW": [0.44, 0.78, 5.5, 7.0, 8.0], "RPBE": [0.36, 0.74, 5.8, 7.3, 8.3], "bonds_at_the_saddle": "H–H 1.26 Å", "log10_prefactor": 13.8}, {"step": "H2* → H2(g)", "times": "2", "rev-vdW-DF2": [0.04, 0.04, 11.8, 11.7, 11.6], "r²SCAN+rVV10": [0.04, 0.04, 11.8, 11.7, 11.6], "optB88-vdW": [0.05, 0.05, 11.6, 11.6, 11.5], "RPBE": [-0.01, 0.0, 12.3, 12.1, 11.9], "log10_prefactor": 12.0}]}]}, "competing_reactions": {"fastest_steps_of_each_reactant_and_ligand": {"Ni(dmap)2*": [{"step": "Ni(dmap)2* + H* → Ni(dmap)* + Hdmap*", "note": "Its top isn't a converged saddle, but is held where a learned potential's was.", "rev-vdW-DF2": [-0.63, 0.47, 9.6, 10.4, 10.9], "r²SCAN+rVV10": [-0.05, 1.07, 3.1, 5.0, 6.4], "optB88-vdW": [-0.51, 0.57, 8.5, 9.4, 10.1], "RPBE": [-0.94, 0.54, 8.9, 9.8, 10.4], "log10_prefactor": 14.5}, {"step": "Ni(dmap)2* → Ni(dmap)* + dmap*", "values": "as above"}, {"step": "Ni(dmap)2* → Ni(CH3N(CH3)CH2C(CH3)O)(dmap)* + H*", "rev-vdW-DF2": [-0.59, 1.31, 0.3, 2.4, 4.0], "r²SCAN+rVV10": [-0.41, 1.27, 0.7, 2.8, 4.3], "optB88-vdW": [-0.4, 1.44, -1.0, 1.4, 3.1], "RPBE": [0.15, 1.71, -3.9, -1.0, 1.0], "bonds_at_the_saddle": "C–H 1.67 Å", "log10_prefactor": 14.0}, {"step": "Ni(dmap)2* → Ni(dmap)2(g)", "rev-vdW-DF2": [2.03, 2.03, -3.2, 0.3, 2.8], "r²SCAN+rVV10": [2.5, 2.5, -8.2, -3.8, -0.7], "optB88-vdW": [2.34, 2.34, -6.5, -2.4, 0.5], "RPBE": [0.29, 0.29, 13.0, 13.1, 13.1], "log10_prefactor": 18.2}], "Al(CH3)3*": [{"step": "Al(CH3)3* → Al(CH3)2* + CH3*", "values": "as above"}, {"step": "Al(CH3)3* → Al(CH3)3(g)", "rev-vdW-DF2": [0.91, 0.91, 8.6, 10.2, 11.2], "r²SCAN+rVV10": [1.08, 1.08, 6.8, 8.6, 9.9], "optB88-vdW": [0.93, 0.93, 8.4, 10.0, 11.0], "RPBE": [-0.05, 0.0, 13.0, 13.1, 13.1], "log10_prefactor": 18.2}], "dmap*": [{"step": "dmap* → CH3N(CH3)CH2C(CH3)O* + H*", "rev-vdW-DF2": [0.56, 1.2, 1.7, 3.6, 5.0], "r²SCAN+rVV10": [0.49, 1.2, 1.7, 3.7, 5.1], "optB88-vdW": [0.65, 1.3, 0.6, 2.8, 4.3], "RPBE": [0.83, 1.3, 0.6, 2.8, 4.3], "bonds_at_the_saddle": "C–H 1.73 Å", "log10_prefactor": 14.2}], "CH3*": [{"step": "CH3* → CH2* + H*", "values": "as above"}, {"step": "CH3* → CH3(g)", "rev-vdW-DF2": [1.69, 1.69, -0.5, 2.4, 4.4], "r²SCAN+rVV10": [1.69, 1.69, -0.6, 2.4, 4.4], "optB88-vdW": [1.59, 1.59, 0.5, 3.3, 5.2], "RPBE": [1.12, 1.12, 5.5, 7.4, 8.7], "log10_prefactor": 17.2}]}, "the_precursor_alone": {"about": "One dose and purge of the precursor on the clean face at 400 °C, in rev-vdW-DF2's simulation.", "gases_given_off_less_taken_up_per_nm2": {"CH3N(CH3)CH2C(CH3)O(g)": 17000, "Ni(dmap)2(g)": -16000, "Hdmap(g)": 15000, "H2(g)": 1200, "CH3NCH2(g)": 7.0, "CH3CCH(g)": 6.4}, "left_on_each_nm2": {"O*": 7.7}, "one_of_its_routes": "Ni(dmap)2(g) → Ni(s) + Hdmap(g) + CH3N(CH3)CH2C(CH3)O(g)", "steps": [{"step": "Ni(dmap)2(g) → Ni(dmap)2*", "values": "as above"}, {"step": "Ni(dmap)2* + H* → Ni(dmap)* + Hdmap*", "values": "as above"}, {"step": "Ni(dmap)* → Ni* + dmap*", "values": "as above"}, {"step": "Hdmap* → Hdmap(g)", "rev-vdW-DF2": [8.4, 9.7], "r²SCAN+rVV10": [1.21, 1.21, 5.3, 7.4, 8.8], "optB88-vdW": [1.22, 1.22, 5.2, 7.3, 8.8], "RPBE": [13.1, 13.1], "log10_prefactor": 18.0}, {"step": "dmap* → CH3N(CH3)CH2C(CH3)O* + H*", "values": "as above"}, {"step": "CH3N(CH3)CH2C(CH3)O* → CH3N(CH3)CH2C(CH3)O(g)", "rev-vdW-DF2": [1.59, 1.59, 7.0, 8.9], "r²SCAN+rVV10": [1.77, 1.77, 2.3, 5.4, 7.6], "optB88-vdW": [6.0], "RPBE": [-0.18, 0.0, 13.1, 13.1]}, {"step": "Ni* → Ni(s)", "values": "as above"}]}, "by_thermodynamics": {"about": "Each reactant's most favourable overall reaction by itself or with the film, whatever its rate, among the calculated solids and this network's gases, by rev-vdW-DF2's free energy at 300 °C.", "Ni(dmap)2": {"reaction": "59/6 NiAl(s) + Ni(dmap)2(g) → 13/6 Ni5Al3(s) + 2/3 Al2O3(s) + 2 AlN(s) + 4 C(s) + 6 CH4(g)", "electronic energy, and free energy at 200, 300 and 400 °C with each gas at 1 bar, in eV": {"rev-vdW-DF2": [-13.18, -16.65, -17.25, -17.84], "r²SCAN+rVV10": [-13.57, -17.03, -17.64, -18.23], "optB88-vdW": [-14.14, -17.61, -18.21, -18.8], "RPBE": [-12.12, -15.58, -16.19, -16.78]}, "agreement": "The functionals agree on the sign at 300 °C, where they differ by up to 2.02 eV, or 12% of its mean size."}, "Al(CH3)3": {"reaction": "2 NiAl(s) + Al(CH3)3(g) → Ni2Al3(s) + 3/4 C(s) + 9/4 CH4(g)", "electronic energy, and free energy at 200, 300 and 400 °C with each gas at 1 bar, in eV": {"rev-vdW-DF2": [-1.76, -2.04, -2.1, -2.16], "r²SCAN+rVV10": [-1.78, -2.06, -2.12, -2.18], "optB88-vdW": [-1.71, -1.98, -2.04, -2.1], "RPBE": [-1.58, -1.86, -1.92, -1.98]}, "agreement": "The functionals agree on the sign at 300 °C, where they differ by up to 0.20 eV, or 10% of its mean size."}}, "decomposition_in_the_gas": {"method": "Single points in Gaussian bases in our DFT code, on PBE0-D3(BJ) structures, for the single steps that a search with the learned potential OrbMol-v2 found likeliest. Saddles have transition-state theory's rates, and bonds that break without one a ceiling, from rejoining at every collision. The rates are for 10 Pa of the vapour in 100 Pa of N2, and are forward ones alone, so less is lost where the products rejoin. Surfaces, chains and routes of several steps aren't counted, and can be far faster. Against 5 measured rates of silanes' and aluminium alkyls' eliminations at high pressure, the rates were off by a mean factor of 18.1 in ωB97M-V, 19.8 in PBE0-D3(BJ) and 86.0 in r²SCAN-D4. As free-energy barriers, in ωB97M-V, 8 differences between them of over 0.2 eV (0.68 on average) were 29% off, and 100% had the right sign. So ωB97M-V missed our pass mark (tenfold, with differences under 50% off and 85% right in sign). No transition metal's rate was checked, nor the slowing at low pressure. These rates aren't in the simulation.", "Ni(dmap)2": {"fastest_at_400_°C": "Ni(dmap)2 → NiH(dmap) + CH3N(CH3)CH2C(CH3)O", "doubts": ["Some of these results are doubtful; see the notes after them."], "log10 of the calculated channels' forward rate per second at 200, 300 and 400 °C": {"ωB97M-V": [-4.7, -1.4, 0.9], "PBE0-D3(BJ)": [-3.3, -0.3, 1.9], "r²SCAN-D4": [-3.3, 0.2, 2.5], "ωB97M(2)": [-8.7, -3.2, 0.1], "CCSD(T)": [-6.8, -1.6, 0.8]}, "notes_on_the_results": {"doubts": ["The total lacks Ni(dmap)2 → Ni(dmap)(CH3) + CH3N(CH3)CH2CHO, which has no rate but may be faster.", "The fastest channel, Ni(dmap)2 → NiH(dmap) + CH3N(CH3)CH2C(CH3)O, needs a change of spin, so its real rate may be lower by many powers of ten.", "ωB97M-V's energy of Ni(dmap)2 → NiH(dmap) + CH3N(CH3)CH2C(CH3)O is 44 kJ/mol below CCSD(T)'s 293 (both electronic), so the main value is unsure.", "The energy of Ni(dmap)2 → NiH(dmap) + CH3N(CH3)CH2C(CH3)O by ωB97M(2) lies 49 kJ/mol outside the other functionals' 243 to 262 (all electronic). Either side may be wrong."]}}, "Al(CH3)3": {"fastest_at_400_°C": "Al(CH3)3 → Al(CH3)2 + CH3", "log10 of a ceiling on the calculated channels' forward rate per second at 200, 300 and 400 °C": {"ωB97M-V": [-21.6, -14.8, -9.9], "PBE0-D3(BJ)": [-18.9, -12.6, -8.1], "r²SCAN-D4": [-17.6, -11.4, -7.1], "ωB97M(2)": [-21.1, -14.3, -9.6], "CCSD(T)": [-20.3, -13.7, -9.0]}}}}, "simulated_growth": {"about": "Simulated every 25 °C. Growth is the metal's atoms a nm² in the last cycle, and counts from 0.15. It's unlimited, as in chemical vapour deposition, if it's over 30 or if a dose of the precursor by itself still deposits over a quarter as much after 200 to 1,900 s of it, on the shared steps, which lack any traps or routes that this cycle's add. That deposit may then still be changing, by tenfold or more. What one reactant deposits otherwise is named at about that share, and etching is a net loss of the metal. Such rates assume an endless supply of gas. Self-limited growth needn't be saturated, since the cycle may clear the residues that stop a reactant by itself. A window is where growth is self-limited, the metal's share of the deposit is within 9 at.% of the film's, the precursor doesn't go on depositing with its residues, and no foreign solid is named. One is named only if it's favoured at the end of every dose (in unlimited growth, of the precursor's), among the elements and the incomplete set of compounds, nearly all binary, that were calculated. The face also has to hold over one atom a nm² of each of its foreign elements, even if only in whole ligands, so a solid may be favoured within a window too. Of several, the one that gains most for each of its atoms is named, though another may be more stable. All four functionals put every checked deposition from a halide, a carbonyl or RuO4 too far uphill, by about half of its enthalpy's mean size, so a lack of growth, or etching, may be false even where they agree.", "doubt": "Any metal from the precursor by itself grows at this compound face's rates, though it would soon cover the face, so such growth may be false. The precursor's carbon has no sink in the model's main runs, so any that stays shuts the face, and limits the growth by assumption. A lack of deposition by the precursor alone, or a window's upper end, is therefore no sign that it's stable. In the other limit, if its carbon can also become graphite with no barrier, which may be too easy, the precursor alone first goes on depositing at 75 °C in rev-vdW-DF2. Only bare C atoms and chains become graphite, so any other fragments can jam the face, and delay that by over 100 K. Growth counts as self-limited at 300 to 325 °C in optB88-vdW, though it's unlimited at a lower temperature. Only thresholds tell the two apart, so it may still rise in step with the dose.", "rev-vdW-DF2": {"°C": [100, 200, 250, 300, 350, 400], "Ni in a cycle": [0, 0], "Al in a cycle": [0, 0, 0.078, 0.53], "atoms from Al(CH3)3 alone, in one dose after a long exposure of the clean face": [0, 0, 0, 0.75, 48], "still_changing_in_the_last_cycle": "125, 225 and 425 to 650 °C", "C left in broken ligands by its first dose": [0, 5.5, 4.1, 3.5], "at_125_°C_where_the_cycles_give_no_growth": {"most_limiting_step": "CH3CC* + H* → CH3CCH*, in the dose and purge of Al(CH3)3. Its barrier on the bare face is 0.94 eV. Made ten times faster both ways, it raises the growth a few cycles later from 0.1 to 0.81, the most of 19 tried that pile up no residue. Over the last 20 of 200 more cycles the mean growth is 0.23 with that haste, and 0.099 without."}}, "r²SCAN+rVV10": {"°C": [100, 200, 250, 300, 350, 400], "Ni in a cycle": [0, 0, 0, 0, 0, 0, 0], "Al in a cycle": [0, 0, 0, 0.022, 0.015], "Ni from the precursor alone, with no sink for its carbon": [0, 0, 0], "still_changing_in_the_last_cycle": "275 to 300, 450 to 525 and 625 to 650 °C", "C left in broken ligands by its first dose": [0.0052, 9.4]}, "optB88-vdW": {"°C": [100, 200, 250, 300, 350, 400], "Ni in a cycle": [5.1, 0, 0], "Al in a cycle": [0, 0, 0.026, 0.51], "atoms from Al(CH3)3 alone, in one dose after a long exposure of the clean face": [0, 0, 0.51], "still_changing_in_the_last_cycle": "75, 200, 275 to 350, 450 and 500 to 650 °C", "C left in broken ligands by its first dose": [0, 0.87, 5.7, 3.6], "at_75_°C_where_the_cycles_give_no_growth": {"most_limiting_step": "C2H2* → C2H2(g), in the dose and purge of Al(CH3)3. Its barrier on the bare face is 2.06 eV. Made ten times faster both ways, it raises the growth a few cycles later from 0.082 to 0.15, the most of 16 tried that pile up no residue. Over the last 20 of 200 more cycles the mean growth is 0.15 with that haste, and 0.083 without."}}, "RPBE": {"outcomes": {"50 to 125 °C": "no growth of NiAl", "150 to 375 °C": "no growth of NiAl, with solid C favoured", "400 to 450 °C": "the cycles deposit an excess of the co-reactant's metal, with solid C favoured", "475 to 650 °C": "the cycles deposit an excess of the co-reactant's metal, with solid C favoured; the co-reactant by itself, from the clean face, goes on depositing its own metal"}, "°C": [100, 200, 250, 300, 350, 400], "Ni in a cycle": [0, 0, 0, 0, 0, 0, 0], "Al in a cycle": [0, 0, 0, 0, 0.022], "Ni from the precursor alone, with no sink for its carbon": [0, 0, 0, 0, 0, 0, 0], "Ni from the precursor alone, if its residues can form solids, and its carbon graphite, with no barrier": [0, 0, 0, 0, 0, 0, 0], "atoms from Al(CH3)3 alone, in one dose after a long exposure of the clean face": [0, 0, 0, 0, 0.013, 0.077], "still_changing_in_the_last_cycle": "475 to 650 °C", "C left in broken ligands by its first dose": [0, 0, 0, 0, 0, 0, 0], "at_375_°C_where_the_cycles_give_no_growth": {"most_limiting_step": "None was found within a few cycles, but making CHC* + H* → C2H2* ten times faster both ways helps later. Over the last 20 of 200 more cycles the mean growth is 1.3e-05 with that haste, and 1.9e-07 without. No other step was followed so long."}}}, "one_simulated_cycle": {"about": "Only the largest amounts are given.", "doses": [{"dose": "Ni(dmap)2", "gases_given_off_less_taken_up": {"Hdmap(g)": 0.21, "CH3N(CH3)CH2C(CH3)O(g)": 0.038}, "left_after_its_purge": {"C2H2*": 0.75, "CH3CC*": 0.69}}, {"dose": "Al(CH3)3", "gases_given_off_less_taken_up": {"Al(CH3)3(g)": -2.4, "C2H2(g)": 0.64, "CH3CCH(g)": 0.37, "CH4(g)": 0.022}, "left_after_its_purge": {"Al(CH3)*": 5.4, "C2H2*": 0.94, "CH3CC*": 0.69, "CHC*": 0.35}, "change_in_solids": {}}]}, "simulated_window_up_to_400_°C": {"rev-vdW-DF2": "none", "r²SCAN+rVV10": "none", "optB88-vdW": "none", "RPBE": "none", "agreement": "No functional has one.", "rev-vdW-DF2, if every adsorbate crowds every other": "none", "self-limited growth, without the window's other conditions": {"rev-vdW-DF2": "150 °C", "r²SCAN+rVV10": "none", "optB88-vdW": "300 to 325 °C", "RPBE": "none"}}}